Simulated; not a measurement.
{"what": "The least recoil energy that knocks Mo off a surface, as in sputtering and in the ion step of plasma atomic layer etching", "surface": "bare β-Mo₂N(001)", "kick": "It's given to the Mo atom, along the outward normal.", "series": "Other records change the material, its ending, the modifier, its coverage, the kicked atoms or the angle.", "method": "Born–Oppenheimer molecular dynamics in plane-wave PAW DFT, with r²SCAN in VASP, a cutoff of 400 eV and no dipole correction. It has a shifted 2×2 mesh, Gaussian smearing of 0.2 eV, whose free energy it follows, and the PAW files Mo and N.", "search": "The kicked atoms are given one common velocity, and the rest start still, at 0 K. Velocity Verlet moves them on VASP's forces, with no thermostat and a time step that keeps each move under about 0.1 Å. As bonds stretch, the electrons are solved again from spin-polarised starts, and a lower state is taken. A trial near the threshold then goes back to about where that state became the lower. The energy that it still gains is added to the outward motion of the kicked atoms and their ligands. A trial ends once the leading atom has turned back, or has come clear, with whatever it carries, by 2.5 Å more than the covalent radii's sum and at least 4 Å, or by 0.8 Å less once it's over the whole slab and pulled by under 0.2 eV/Å. One that does neither in 1.6 ps or 700 steps, or that nears the slab's next image, counts as not leaving. One that is clear counts as leaving if it has energy to spare. That is its kinetic energy along the normal, less the binding that remains and the numerical drift of the total energy, of which a hot molecule, or one with atoms that weren't kicked, is charged only its rise's share. The binding comes from the slab and the fragment calculated apart, each neutral and as it stands. Kicks are tried until one that takes it off and one that doesn't lie within 6%. That assumes that a stronger kick never does less, which can fail where the atom runs into others or can take them with it. Where that seemed likely, a weaker kick was tried too.", "limits": "This is one site and one direction, and counts only the first flight. What leaves is taken to be neutral, and the electrons stay in their lowest state that was found. Their total spin is free to change, which a real flight may be too quick for, and would then cost more. There are no vibrations, which would spread the threshold, and no spin–orbit coupling, which would lower it for a heavy open-shell atom. It isn't the ion energy at which sputtering begins, since an ion passes on only part of its energy, and that has to be turned outwards.", "check_against_measurements": "Three thresholds in r²SCAN were checked against electron-beam damage. A threshold's largest part is the energy to free an atom, which was checked by 24 elements' cohesive energies, without zero-point or spin–orbit terms. In r²SCAN those are a mean of 0.36 eV (6%) off, and the differences between elements 0.51 eV (25%), of which 94% have the right sign. The three thresholds meet the marks that were set beforehand, and those differences miss theirs, of 20%. Neither check has a surface of this sort, so it's unchecked.", "slab": "Mo₆₄N₃₂, over 144 Å². The slab was cut from the bulk crystal, with 4 atomic layers. The lowest 2 are held at the bulk's places. The best arrangements from annealing with the learned potential PET-MAD-S were at most 0.01 eV lower in DFT. In r²SCAN+rVV10 this slab is slightly lower with weak magnetic moments, which may be an artefact of the functional. A search found a rearranged form of the unmodified surface that r²SCAN+rVV10 puts 2.90 eV a cell lower, which wasn't used. Its lattice is r²SCAN+rVV10's, from our DFT code. Its free atoms were relaxed in r²SCAN in VASP, to a largest force of 0.03 eV/Å.", "threshold_in_r²SCAN": {"eV": 7.63, "between_eV": [7.427, 7.835], "found": "as the middle of those two kicks, to within 2.7%", "the_Mo_leaves_just_above_it_as": "Mo", "ratio_to_the_frozen_removal_energy": 1.01}, "the_kicked_atoms": {"about": "In r²SCAN, before the kick. Bonds are judged by distance, up to 1.25 times the covalent radii's sum, but none is counted between a compound's cations, and only one for an H on a non-metal. Bader's charges scatter by about 0.1 e between like atoms.", "kicked_mass_Da": 96.0, "depth_of_the_Mo_under_the_highest_atom_Å": 0.43, "bonds_to_the_rest_Å": {"Mo–N": [2.17, 2.17]}, "Bader_charges_e": {"the_kicked_Mo": 0.56, "mean_of_the_atoms_that_hold_it": {"N": -1.36}}}, "frozen_removal_energy": {"about": "The energy to take the kicked atoms far away with every atom frozen, theirs and the slab's, as single points on the r²SCAN structure. The slab and the free atoms are each neutral, and each the lowest that a few starting spins led to. The other methods start from r²SCAN's electronic states, and only rVV10 has long-range dispersion. Nothing relaxes, so it's more than a desorption energy.", "eV": {"r²SCAN": 7.59, "r²SCAN+rVV10": 8.0, "PBEsol": 9.34, "RPBE": 7.34}, "the_methods": "agree that it costs energy", "spread_eV": 2.01, "spread_%_of_r²SCAN's": 26.4, "moments_in_r²SCAN_μB": {"free Mo": 6, "the slab that is left": 0.08}}, "trials_in_r²SCAN": [{"kick_eV": 7.427, "outcome": "the Mo turned back", "steps_calculated": 42, "drift_of_the_total_energy_%_of_the_kick": 0.3}, {"kick_eV": 7.835, "outcome": "Mo leaves", "after_fs": 218, "steps_calculated": 118, "highest_rise_Å": 4.13, "kinetic_energy_along_the_normal_eV": 0.49, "binding_that_remains_eV": 0.18, "spare_eV": 0.35, "gained_by_changes_of_spin_state_eV": 0.02, "drift_of_the_total_energy_%_of_the_kick": -0.5}, {"kick_eV": 10.93, "outcome": "Mo leaves", "after_fs": 134, "steps_calculated": 83, "highest_rise_Å": 4.38, "kinetic_energy_along_the_normal_eV": 3.33, "binding_that_remains_eV": 0.15, "spare_eV": 3.31, "gained_by_changes_of_spin_state_eV": 0.55, "drift_of_the_total_energy_%_of_the_kick": -1.3}], "the_slowest_flight_that_left": {"about": "In r²SCAN, after the kick of 7.835 eV. The rise, the kinetic energy and the pull are along the normal, for the centre of mass of the kicked atoms with any ligands that hung on them, less any that have broken away. Their moment is that within the PAW spheres, which hold only part of it.", "columns": ["fs", "rise_Å", "kinetic_energy_eV", "the_cell's_potential_energy_eV", "pull_back_eV_per_Å", "moment_μB"], "rows": [[14.6, 0.56, 6.67, 1.14, 2.82, 1.8], [27.37, 1.01, 5.43, 2.34, 2.94, 2.82], [44.12, 1.52, 3.84, 3.9, 3.16, 3.51], [63.76, 2.01, 2.44, 5.18, 2.43, 4.0], [89.03, 2.5, 1.54, 5.89, 1.3, 4.31], [122.71, 3.03, 0.99, 6.48, 0.81, 4.45], [162.01, 3.53, 0.68, 6.7, 0.43, 4.52], [206.92, 4.02, 0.52, 6.92, 0.22, 4.55]], "hardest_pull_eV_per_Å": 3.22, "at_a_rise_of_Å": 1.44, "as_Mo_comes_clear": {"angle_from_the_normal_deg": 0, "kinetic_energy_of_its_sideways_motion_eV": 0.0, "kinetic_energy_of_the_slab_eV": 0.45, "largest_move_of_an_atom_of_the_slab_Å": 0.24}}, "least_energy_of_a_particle_that_could_give_the_kick": {"about": "By the kinematics of one elastic head-on collision, from the r²SCAN threshold. They hold only for one direct hit from behind the atom, as by an electron that has crossed a thin foil, and aren't thresholds for a plasma's ions.", "an_ion_eV": {"He": 49.6, "Ne": 13.3, "Ar": 9.19, "Kr": 7.67, "Xe": 7.82}, "an_electron_keV": 265.0}, "tests_of_the_method": {"The frozen removal energy in r²SCAN on a Γ-centred 3×3 mesh": {"eV": 7.52, "difference_eV": -0.07, "difference_%": -0.9}}, "structure": {"about": "In Å, with atoms counted from 0.", "cell": [[12.014, 0.0, 0.0], [0.0, 12.014, 0.0], [0.0, 0.0, 20.4]], "symbols": ["Mo", "Mo", "Mo", "Mo", "Mo", "Mo", "Mo", "Mo", "N", "N", "N", "N", "N", "N", "N", "N", "Mo", "Mo", "Mo", "Mo", "Mo", "Mo", "Mo", "Mo", "Mo", "Mo", "Mo", "Mo", "Mo", "Mo", "Mo", "Mo", "N", "N", "N", "N", "N", "N", "N", "N", "Mo", "Mo", "Mo", "Mo", "Mo", "Mo", "Mo", "Mo", "Mo", "Mo", "Mo", "Mo", "Mo", "Mo", "Mo", "Mo", "N", "N", "N", "N", "N", "N", "N", "N", "Mo", "Mo", "Mo", "Mo", "Mo", "Mo", "Mo", "Mo", "Mo", "Mo", "Mo", "Mo", "Mo", "Mo", "Mo", "Mo", "N", "N", "N", "N", "N", "N", "N", "N", "Mo", "Mo", "Mo", "Mo", "Mo", "Mo", "Mo", "Mo"], "positions": [[3.004, 6.007, 2.0], [6.007, 9.011, 2.0], [3.004, 0.0, 2.0], [6.007, 3.004, 2.0], [9.011, 6.007, 2.0], [0.0, 9.011, 2.0], [9.011, 0.0, 2.0], [0.0, 3.004, 2.0], [1.502, 4.505, 2.11], [4.505, 7.509, 2.11], [1.502, 10.513, 2.11], [4.505, 1.502, 2.11], [7.509, 4.505, 2.11], [10.513, 7.509, 2.11], [7.509, 10.513, 2.11], [10.513, 1.502, 2.11], [3.004, 3.004, 2.221], [6.007, 6.007, 2.221], [3.004, 9.011, 2.221], [6.007, 0.0, 2.221], [9.011, 3.004, 2.221], [0.0, 6.007, 2.221], [9.011, 9.011, 2.221], [0.0, 0.0, 2.221], [4.505, 4.505, 3.975], [7.509, 7.509, 3.975], [4.505, 10.513, 3.975], [7.509, 1.502, 3.975], [10.513, 4.505, 3.975], [1.502, 7.509, 3.975], [10.513, 10.513, 3.975], [1.502, 1.502, 3.975], [0.0, 3.004, 4.085], [3.004, 6.007, 4.085], [0.0, 9.011, 4.085], [3.004, 0.0, 4.085], [6.007, 3.004, 4.085], [9.011, 6.007, 4.085], [6.007, 9.011, 4.085], [9.011, 0.0, 4.085], [4.505, 1.502, 4.196], [7.509, 4.505, 4.196], [4.505, 7.509, 4.196], [7.509, 10.513, 4.196], [10.513, 1.502, 4.196], [1.502, 4.505, 4.196], [10.513, 7.509, 4.196], [1.502, 10.513, 4.196], [3.003, 3.003, 6.223], [6.007, 6.007, 6.223], [3.003, 9.011, 6.223], [6.007, 0.0, 6.223], [9.01, 3.004, 6.223], [0.0, 6.007, 6.223], [9.011, 9.011, 6.223], [-0.001, 0.0, 6.223], [1.501, 1.502, 6.097], [4.505, 4.505, 6.097], [1.502, 7.509, 6.097], [4.505, 10.513, 6.097], [7.509, 1.502, 6.098], [10.512, 4.506, 6.097], [7.509, 7.509, 6.098], [10.512, 10.513, 6.097], [3.003, 0.0, 6.35], [6.007, 3.004, 6.35], [3.004, 6.007, 6.349], [6.007, 9.011, 6.35], [9.01, 0.0, 6.35], [-0.001, 3.004, 6.35], [9.011, 6.008, 6.35], [0.0, 9.011, 6.35], [4.505, 1.502, 7.996], [7.509, 4.506, 7.995], [4.505, 7.509, 7.996], [7.509, 10.513, 7.996], [10.512, 1.502, 7.996], [1.501, 4.505, 7.996], [10.513, 7.51, 7.996], [1.501, 10.513, 7.996], [0.0, 0.001, 8.425], [3.003, 3.004, 8.425], [0.0, 6.008, 8.425], [3.004, 9.011, 8.425], [6.007, 0.001, 8.425], [9.01, 3.004, 8.425], [6.007, 6.008, 8.425], [9.011, 9.011, 8.425], [4.505, 10.513, 8.104], [7.509, 1.502, 8.104], [4.505, 4.506, 8.104], [7.509, 7.509, 8.104], [10.512, 10.513, 8.105], [1.502, 1.502, 8.105], [10.512, 4.506, 8.104], [1.502, 7.509, 8.104]], "held_atoms": [0, 1, 2, 3, 4, 5, 6, 7, 8, 9, 10, 11, 12, 13, 14, 15, 16, 17, 18, 19, 20, 21, 22, 23, 24, 25, 26, 27, 28, 29, 30, 31, 32, 33, 34, 35, 36, 37, 38, 39, 40, 41, 42, 43, 44, 45, 46, 47], "kicked_atoms": [72], "direction_of_the_kick": [0, 0, 1], "moves_of_over_0.2_Å_by_the_end_of_the_trial_at_7.835_eV": {"Mo 72": [0.0, 0.0, 4.13], "N 81": [-0.17, 0.17, -0.06], "N 84": [0.17, -0.17, -0.06], "Mo 88": [0.19, -0.08, -0.04], "Mo 89": [0.08, -0.19, -0.04], "Mo 90": [-0.19, 0.07, -0.04], "Mo 93": [-0.08, 0.18, -0.04]}}, "run_times": ["r²SCAN relaxation in VASP (96 atoms): 1,835 s on 32 vCPUs (AMD EPYC).", "single point in VASP (r²SCAN), 6 runs (95 to 96 atoms): 339 to 1,796 s each on 32 vCPUs (AMD EPYC, Intel Xeon).", "single points of a free atom or molecule in VASP, in several spin states (r²SCAN) (1 atoms): 260 s on 16 vCPUs (AMD EPYC).", "a leg of a r²SCAN trajectory in VASP, 12 runs (96 atoms): 2,304 to 17,751 s each on 32 vCPUs (AMD EPYC, Intel Xeon).", "single points in VASP (r²SCAN, r²SCAN+rVV10, PBEsol, RPBE), 2 runs (95 to 96 atoms): 579 to 598 s each on 32 vCPUs (AMD EPYC).", "single points of a free atom or molecule in VASP, in several spin states (r²SCAN, r²SCAN+rVV10, PBEsol, RPBE) (1 atoms): 277 s on 16 vCPUs (AMD EPYC).", "r²SCAN single point in VASP, with Bader's charges by critic2 (96 atoms): 416 s on 32 vCPUs (Intel Xeon)."]}